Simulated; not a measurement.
{"formula": "Tb", "space_group": "P6_3/mmc", "property": "the elastic constants, and the bulk, shear and Young's moduli", "method": {"name": "small strains, starting from the crystal as relaxed in MS2", "program": "VASP 6.6.1", "run_in": "MS2", "as_run": ["VASP strained the relaxed crystal, in MS2."], "in_general": "The cell is strained slightly along each independent direction, its atoms are relaxed, and the elastic constants are read from the stresses, in the ground state's own method and magnetic order. The moduli are Hill's means for a dense polycrystal at 0 K. They say how a perfect crystal gives at first, and nothing of when it yields or breaks. Our DFT code, VASP or ABINIT gives the forces and stresses, and our own scripts fit the constants to them. Outside our DFT code they also relax the atoms, and they correct VASP's stress for its cutoff.", "caveats": ["Our PAW files hold the 4f electrons of Tb in the core, as those of a trivalent ion, so its 4f moments and levels are left out unless a method treats that shell by name."]}, "notes": ["VASP strained the relaxed crystal, in MS2."], "structure": {"cell": {"a": 3.572, "c": 5.576}, "sites": [["Tb", "2c", "1/3", "2/3", 0.25]], "relaxed_in": "MS2", "starting_structure": "a measured one from the Crystallography Open Database"}, "values": {"bulk_modulus_in_GPa": 41, "shear_modulus_in_GPa": 25, "Young's_modulus_in_GPa": 63}, "notes_on_the_results": {"notes": ["Elastic constants in GPa (atoms relaxed under strains of about 2%, x along a and y in the plane of a and b): C₁₁ = 73.1, C₁₂ = 20.5, C₁₃ = 24.0, C₃₃ = 86.7, C₄₄ = 23.3.", "A polycrystal, by Hill's mean: bulk modulus 40.9 GPa, shear modulus 25.4 GPa, Young's modulus 63.2 GPa, Poisson's ratio 0.24."]}, "run_times": {"this_calculation": ["The learned potential PET-OMat, finite-difference Hessian to precondition DFT's relaxation, 4 runs (2 atoms): 1 to 13 s each on 4 vCPUs (AMD EPYC), summing to 28 s.", "VASP, MS2 relaxation in a fixed cell for the elastic constants, 2 runs (2 atoms, 7,935 k-points, 1 step): 62 to 64 s each on 16 vCPUs (AMD EPYC).", "VASP, MS2 relaxation in a fixed cell for the elastic constants, 2 runs (2 atoms, 7,935 k-points, 3 steps): 8.1 to 8.5 min each on 32 vCPUs (Intel Xeon).", "Together these used 9.4 vCPU-hours."]}}